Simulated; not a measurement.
{"material": "Ta(110) on KCl(001) (rock salt structure)", "family": "metal films on oxides and halides", "design": {"metal": "Ta(110)", "substrate": "KCl(001)"}, "interface": "Ta(110) on KCl(001) (rock salt structure)", "metal_structure": "bcc", "model": "A clean film on a clean face, at 0 K. It is strained to a common cell with at least six of its atoms to a layer, and never to a smaller one or a multiple of that, even where the two lattices match, so it usually meets the face at many different sites. The work of adhesion is the work to part them, or twice the metal's surface energy if that is less. The contact angle follows from it by the Young–Dupré equation.", "method": "r²SCAN+rVV10 with PAW at 450 eV, in the DFT code. The learned potential PET-MAD searched for the face's reconstruction and the film's placing, and DFT relaxed the lowest that it found, with the ceramic's lower half held and the film's outer layers rigid. There is no dipole correction. Each material's crystal and surface energy, and an insulator's band edges, were calculated once beforehand, and aren't among this design's timed runs.", "check_against_measurements": {"summary": "The work of adhesion was compared with published wetting, mostly read at second hand (Harding 1970, Ogino 1973, Li 1992, Gladkikh 2015, and others). Nearly all is of liquid drops, whose works were divided by 0.78, the median ratio of the liquids' measured tensions to the calculated surface energies. On 46 pairs, changes were 0.73 J/m² off, against 0.84 for predicting none, but changes of substrate alone were no better than predicting none, and Fe, Co and Ni on silica came out about 1 J/m² too low. So the least change is supported only for a change of metal. A single contact angle, fitted to all pairs, does better, at 0.60. Pairs that reacted in the laboratory were left out, though some are allowed here, such as Ti on MgO. The angle was not scored, and the height and the barrier are unchecked. Three pairs that were found later, on Y₂O₃ and BaTiO₃, were missed by 0.4 to 0.6 J/m², and leave those figures nearly as they are. Only 16 of the listed crystals were compared, so the rest are unchecked, as are films of Sb, Bi and compounds.", "properties": {"work of adhesion": {"bar": "missed, with an error in a change of 0.73 J/m² where at most 0.45 was allowed, and 73% of signs right where 80% were needed", "least_change_taken_as_resolved": "0.8 J/m²"}}, "failed": {"a work of adhesion's change between two substrates": "an error in a change of 0.68 J/m², against a bar of 0.45 and 0.60 for predicting no change"}}, "work_of_adhesion_J_per_m2": 0.37, "work_to_part_J_per_m2": 0.37, "work_to_part_before_sides_relax_J_per_m2": 0.64, "work_to_part_by_PET_MAD_J_per_m2": 0.13, "given_back_as_sides_relax_J_per_m2": {"film": 0.19, "ceramic": 0.09}, "contact_angle_degrees": 151, "metal_surface_energy_J_per_m2": 2.86, "ceramic_surface_energy_mean_of_both_faces_J_per_m2": 0.21, "first_layer_above_highest_ceramic_atom_angstrom": 2.94, "first_layer_to_nearest_ceramic_atom": {"Ta–K": {"least_angstrom": 3.47, "mean_angstrom": 3.78, "film_atoms": 15, "film_atoms_near_the_least": 7, "near_means_within_angstrom": 0.35}, "Ta–Cl": {"least_angstrom": 2.74, "mean_angstrom": 3.56, "film_atoms": 15, "film_atoms_near_the_least": 5, "near_means_within_angstrom": 0.35}}, "in_the_top_angstrom_of_a_cell_of_the_bare_face": "1 Cl and 1 K", "area_angstrom2": 116.6, "film_principal_strains": [0.0363, -0.0229], "angle_as_laid_between_film_shortest_in_plane_bond_and_face_shortest_repeat_degrees": 18.4, "k_mesh": [3, 2, 1], "electron_barrier_with_HSE06_edges_eV": 1.77, "ceramic_HSE06_gap_on_its_mesh_eV": 6.6, "barrier_range_over_the_middle_atoms_eV": 0.57, "barrier_definition": "The bulk's HSE06 conduction edge, lined up on the electrostatic potential at the slab's middle atoms, less the slab's r²SCAN+rVV10 Fermi level. The range is the span of those atoms' line-ups. That span is between single sites of a thin, relaxed slab, and isn't the mean's error. In 173 test designs the innermost atoms alone moved the mean by at most about 0.25 eV.", "bulk_HSE06_and_r2SCAN_edges_seconds_on_16_CPUs": 6, "structure_relaxed_by_PET_MAD": {"cell_angstrom": [[-8.818, 0.0, 0.0], [-4.409, -13.227, 0.0], [0.0, 0.0, 27.506]], "elements": ["K", "K", "K", "K", "K", "K", "Cl", "Cl", "Cl", "Cl", "Cl", "Cl", "K", "K", "K", "K", "K", "K", "Cl", "Cl", "Cl", "Cl", "Cl", "Cl", "K", "K", "K", "K", "K", "K", "Cl", "Cl", "Cl", "Cl", "Cl", "Cl", "Ta", "Ta", "Ta", "Ta", "Ta", "Ta", "Ta", "Ta", "Ta", "Ta", "Ta", "Ta", "Ta", "Ta", "Ta", "Ta", "Ta", "Ta", "Ta", "Ta", "Ta", "Ta", "Ta", "Ta", "Ta", "Ta", "Ta", "Ta", "Ta", "Ta", "Ta", "Ta", "Ta", "Ta", "Ta", "Ta", "Ta", "Ta", "Ta", "Ta", "Ta", "Ta", "Ta", "Ta", "Ta", "Ta", "Ta", "Ta", "Ta", "Ta", "Ta", "Ta", "Ta", "Ta", "Ta", "Ta", "Ta", "Ta", "Ta", "Ta"], "positions_angstrom": [[-6.612, -6.613, 5.518], [-6.612, -2.204, 5.518], [-11.021, -6.613, 5.518], [-2.203, -2.204, 5.518], [-6.612, -11.022, 5.518], [-11.021, -11.022, 5.518], [-8.818, -8.818, 5.5], [-8.818, -4.409, 5.5], [-4.409, -8.818, 5.5], [-4.409, -4.409, 5.5], [-4.409, 0.0, 5.5], [-8.818, 0.0, 5.5], [-8.818, -8.818, 8.635], [-8.818, -4.409, 8.635], [-4.409, -8.818, 8.635], [-4.409, -4.409, 8.635], [-4.409, 0.0, 8.635], [0.0, 0.0, 8.635], [-6.613, -6.613, 8.635], [-6.613, -2.204, 8.635], [-2.204, -6.613, 8.635], [-2.204, -2.204, 8.635], [-6.613, -11.022, 8.635], [-11.022, -11.022, 8.635], [-6.759, -6.536, 11.737], [-6.499, -2.522, 11.796], [-2.173, -6.716, 11.799], [-1.908, -1.995, 11.793], [-6.616, -11.004, 11.852], [-10.9, -10.893, 11.824], [-8.757, -8.806, 11.522], [-8.944, -4.453, 12.056], [-4.624, -8.562, 12.111], [-3.986, -4.188, 12.115], [-8.823, -13.54, 12.188], [-12.687, -13.328, 12.065], [-12.272, -13.428, 14.751], [-14.52, -15.284, 15.198], [-16.944, -16.982, 14.778], [-10.598, -9.034, 15.16], [-12.968, -10.788, 15.186], [-15.314, -12.544, 15.19], [-17.601, -14.283, 14.813], [-11.187, -15.977, 15.195], [-13.436, -17.828, 14.734], [-11.463, -6.353, 15.223], [-13.793, -8.174, 14.773], [-16.197, -9.875, 15.176], [-9.797, -11.7, 15.191], [-14.766, -5.561, 15.156], [-8.289, -7.222, 15.124], [-10.495, -13.881, 17.234], [-12.841, -15.643, 17.322], [-15.187, -17.397, 17.233], [-9.007, -9.464, 17.336], [-11.37, -11.227, 17.342], [-13.705, -13.018, 17.305], [-16.11, -14.76, 17.296], [-18.393, -16.526, 17.283], [-7.554, -5.042, 17.287], [-9.866, -6.813, 17.334], [-12.253, -8.569, 17.292], [-14.594, -10.361, 17.337], [-16.954, -12.119, 17.328], [-13.126, -5.925, 17.314], [-15.444, -7.693, 17.282], [-12.097, -13.434, 19.675], [-14.448, -15.198, 19.675], [-16.799, -16.961, 19.675], [-10.627, -9.025, 19.675], [-12.978, -10.789, 19.675], [-15.33, -12.552, 19.675], [-17.681, -14.316, 19.675], [-11.215, -16.079, 19.675], [-13.566, -17.843, 19.675], [-11.509, -6.38, 19.675], [-13.86, -8.143, 19.675], [-16.212, -9.907, 19.675], [-9.745, -11.67, 19.675], [-14.742, -5.498, 19.675], [-8.276, -7.262, 19.675], [-10.48, -13.875, 22.006], [-12.831, -15.638, 22.006], [-15.183, -17.402, 22.006], [-9.01, -9.466, 22.006], [-11.362, -11.23, 22.006], [-13.713, -12.993, 22.006], [-16.065, -14.757, 22.006], [-18.416, -16.52, 22.006], [-7.541, -5.057, 22.006], [-9.892, -6.821, 22.006], [-12.244, -8.584, 22.006], [-14.595, -10.348, 22.006], [-16.946, -12.111, 22.006], [-13.125, -5.939, 22.006], [-15.477, -7.702, 22.006]]}, "structure_relaxed_by_DFT": {"cell_angstrom": [[-8.818, 0.0, 0.0], [-4.409, -13.227, 0.0], [0.0, 0.0, 27.506]], "elements": ["K", "K", "K", "K", "K", "K", "Cl", "Cl", "Cl", "Cl", "Cl", "Cl", "K", "K", "K", "K", "K", "K", "Cl", "Cl", "Cl", "Cl", "Cl", "Cl", "K", "K", "K", "K", "K", "K", "Cl", "Cl", "Cl", "Cl", "Cl", "Cl", "Ta", "Ta", "Ta", "Ta", "Ta", "Ta", "Ta", "Ta", "Ta", "Ta", "Ta", "Ta", "Ta", "Ta", "Ta", "Ta", "Ta", "Ta", "Ta", "Ta", "Ta", "Ta", "Ta", "Ta", "Ta", "Ta", "Ta", "Ta", "Ta", "Ta", "Ta", "Ta", "Ta", "Ta", "Ta", "Ta", "Ta", "Ta", "Ta", "Ta", "Ta", "Ta", "Ta", "Ta", "Ta", "Ta", "Ta", "Ta", "Ta", "Ta", "Ta", "Ta", "Ta", "Ta", "Ta", "Ta", "Ta", "Ta", "Ta", "Ta"], "positions_angstrom": [[-6.612, -6.613, 5.518], [-6.612, -2.204, 5.518], [-11.021, -6.613, 5.518], [-2.203, -2.204, 5.518], [-6.612, -11.022, 5.518], [-11.021, -11.022, 5.518], [-8.818, -8.818, 5.5], [-8.818, -4.409, 5.5], [-4.409, -8.818, 5.5], [-4.409, -4.409, 5.5], [-4.409, 0.0, 5.5], [-8.818, 0.0, 5.5], [-8.818, -8.818, 8.635], [-8.818, -4.409, 8.635], [-4.409, -8.818, 8.635], [-4.409, -4.409, 8.635], [-4.409, 0.0, 8.635], [0.0, 0.0, 8.635], [-6.613, -6.613, 8.635], [-6.613, -2.204, 8.635], [-2.204, -6.613, 8.635], [-2.204, -2.204, 8.635], [-6.613, -11.022, 8.635], [-11.022, -11.022, 8.635], [-6.634, -6.543, 11.716], [-6.478, -2.374, 11.75], [-2.15, -6.702, 11.757], [-1.97, -2.039, 11.741], [-6.599, -11.028, 11.769], [-10.87, -10.894, 11.734], [-8.705, -8.765, 11.53], [-8.878, -4.438, 12.054], [-4.533, -8.702, 12.095], [-4.064, -4.245, 12.09], [-8.788, -13.379, 12.068], [-12.805, -13.252, 12.077], [-12.295, -13.421, 14.798], [-14.557, -15.32, 15.179], [-16.963, -16.943, 14.804], [-10.625, -9.02, 15.143], [-12.979, -10.782, 15.119], [-15.312, -12.545, 15.165], [-17.666, -14.304, 14.889], [-11.188, -15.98, 15.182], [-13.443, -17.887, 14.777], [-11.484, -6.327, 15.185], [-13.818, -8.173, 14.852], [-16.213, -9.904, 15.127], [-9.795, -11.658, 15.132], [-14.808, -5.571, 15.149], [-8.285, -7.288, 15.082], [-10.516, -13.891, 17.212], [-12.857, -15.647, 17.317], [-15.201, -17.402, 17.199], [-9.022, -9.466, 17.313], [-11.4, -11.238, 17.318], [-13.73, -13.02, 17.292], [-16.129, -14.774, 17.304], [-18.42, -16.522, 17.302], [-7.561, -5.043, 17.299], [-9.87, -6.809, 17.321], [-12.265, -8.568, 17.275], [-14.591, -10.353, 17.316], [-16.974, -12.13, 17.302], [-13.147, -5.923, 17.312], [-15.47, -7.694, 17.279], [-12.113, -13.436, 19.607], [-14.464, -15.199, 19.607], [-16.816, -16.963, 19.607], [-10.643, -9.027, 19.607], [-12.995, -10.79, 19.607], [-15.346, -12.554, 19.607], [-17.697, -14.318, 19.607], [-11.231, -16.081, 19.607], [-13.582, -17.845, 19.607], [-11.525, -6.381, 19.607], [-13.876, -8.145, 19.607], [-16.228, -9.908, 19.607], [-9.761, -11.672, 19.607], [-14.758, -5.5, 19.607], [-8.292, -7.263, 19.607], [-10.496, -13.877, 21.937], [-12.848, -15.64, 21.937], [-15.199, -17.404, 21.937], [-9.027, -9.468, 21.937], [-11.378, -11.231, 21.937], [-13.729, -12.995, 21.937], [-16.081, -14.758, 21.937], [-18.432, -16.522, 21.937], [-7.557, -5.059, 21.937], [-9.908, -6.822, 21.937], [-12.26, -8.586, 21.937], [-14.611, -10.349, 21.937], [-16.963, -12.113, 21.937], [-13.142, -5.94, 21.937], [-15.493, -7.704, 21.937]]}, "notes_on_the_results": {"warnings": ["The ceramic's top, from which the height is taken, is at its highest Cl, and 0.32 Å above the bare face's. Of the atoms in its outer 1 Å, 5 of 6 Cl have risen by 0.28 to 0.32 Å and 1 of 6 Cl has sunk by 0.24 Å. The rest have kept their heights within 0.1 Å."]}, "run_times": ["search of a film's placings with PET-MAD (96 atoms): 89 s on 16 vCPUs (AMD EPYC).", "r²SCAN+rVV10 relaxation of a slab, 5 runs (36 to 96 atoms): 19 to 190 s each on 16 vCPUs (AMD EPYC).", "r²SCAN+rVV10 levels of a slab (96 atoms): 42 s on 16 vCPUs (AMD EPYC)."]}